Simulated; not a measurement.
{"formula": "Ca2GdMoO6", "space_group": "P2_1/c", "property": "orbital make-up of the electronic states", "method": {"name": "r²SCAN+U (U = 2.7 eV on Mo), with Löwdin's projections of the states", "program": "our DFT code", "known_error": "In our tests on eleven compounds of Cr to Ni, VASP's U, which acts on other orbitals than our DFT code's, gave the d states 1 to 9 points more of the valence edge, in one made the lowest empty state another band's, and moved the d states' centre up by up to 0.4 eV and the anion's p down by up to 0.6 in the five where those were compared, while another choice of orbitals often changes a share by 10 to 60% of itself."}, "notes": ["Our DFT code projects the states on free atoms' orbitals, made orthogonal by Löwdin's method, and our own script averages over energy, so counts and shares are approximate.", "A shell's centre is the mean energy of the middle 80% of its filled states, over all its element's atoms, and its marks are the means around their 10% and 90% points. Its count includes its share of the bonds, so a formally empty shell has one too.", "What a shell has below the lowest energy that is counted, as in the 2s bands of N, O and F, is left out, so its count can be short.", "r²SCAN puts Gd's filled 4f states about 3 eV too high, and its empty ones too low.", "Energies are from the valence-band top, and states are counted down to −12 eV. A shell may have gaps between its marks, so its centre is a mean and needn't be a level. Weight in a distant band can pull a mark far out, and the centre too.", "The U lowers the filled states of the shell that it acts on and raises the empty ones, so these figures depend on its size.", "The shares of the highest filled and the lowest empty state are means over any states that are degenerate with them. Those within 0.3 eV can differ, since a flatter band nearby can outweigh that state.", "The rest of the states lies in shells that aren't named, such as most elements' outer s, or in no orbital, as between the atoms. Most metals' empty p shells aren't projected on, so their neighbours' counts and shares take in part of that weight.", "The empty d shell of Ca is projected on for the shares, and not for the counts.", "The d shells of Ca and Gd are wide enough to take in part of the neighbours' states, so their weight in the filled states can be too high.", "These states are calculated without spin–orbit coupling, which would split Gd 4f.", "The remaining notes are on the crystal's structure and ground state.", "The gap in r²SCAN+U may be too narrow, but a U on Mo or W can also open a gap in a crystal that is really a metal.", "r²SCAN+U can choose the wrong magnetic order, or give one to a crystal that really has none."], "caution": "The crystal's structure or ground state is in some doubt; see the notes after the results.", "structure": {"cell": {"a": 5.57, "b": 5.835, "c": 9.766, "beta": 123.99}, "sites": [["Ca", "4e", 0.2609, 0.0569, 0.7489], ["Gd", "2a", 0, 0, 0], ["Mo", "2d", 0.5, 0, 0.5], ["O", "4e", 0.1517, 0.0546, 0.2679], ["O", "4e", 0.2687, 0.6732, 0.0516], ["O", "4e", 0.393, 0.2117, 0.0687]], "relaxed_in": "r²SCAN+U (U = 2.7 eV on Mo)", "starting_structure": "a guess, made by putting other elements into a known structure and scaling its cell"}, "values": {"filled_shells": {"Gd 5d": {"electrons_per_atom": 1.3, "centre_eV": -4.26, "lower_mark_eV": -6.0, "upper_mark_eV": -2.6}, "Gd 4f": {"electrons_per_atom": 7.1, "centre_eV": -3.64, "lower_mark_eV": -4.1, "upper_mark_eV": -2.9}, "Mo 4d": {"electrons_per_atom": 3.5, "centre_eV": -5.13, "lower_mark_eV": -6.2, "upper_mark_eV": -1.1}, "O 2p": {"electrons_per_atom": 5.0, "centre_eV": -3.68, "lower_mark_eV": -5.7, "upper_mark_eV": -2.2}}, "shares_within_0.3_eV_of_the_valence_band_top_percent": {"O 2p": 47, "Mo 4d": 44, "Ca 3d": 2, "Gd 5d": 2, "Gd 4f": 1, "the rest": 4}, "shares_within_0.3_eV_of_the_conduction_band_bottom_percent": {"Mo 4d": 66, "O 2p": 17, "Gd 5d": 11, "Ca 3d": 3, "the rest": 3}, "shares_of_the_highest_filled_state_percent": {"O 2p": 51, "Mo 4d": 42, "Gd 4f": 1, "Ca 3d": 1, "the rest": 4}, "shares_of_the_lowest_empty_state_percent": {"Mo 4d": 69, "Gd 5d": 14, "O 2p": 11, "Ca 3d": 2, "the rest": 3}, "other_spins_edge_below_the_valence_band_top_eV": 1.88, "other_spins_edge_above_the_conduction_band_bottom_eV": 0.67, "top_and_bottom_have_opposite_spins": false}, "ground_state": {"method": "r²SCAN+U", "program": "our DFT code", "energy_above_hull_meV_per_atom": 42, "magnetic_order": "ferromagnetic", "kind_of_order_is_decided_in_this_method": false}, "notes_on_the_results": {"notes": ["The remaining notes are on the crystal's structure and ground state.", "The magnetic order is undecided, since the lowest states are too close to rank with confidence.", "The gap depends on the order: in r²SCAN+U and on the same k-points, another state, with opposed spins and no net moment, has a gap that is 0.47 eV wider.", "The electrons with a U may settle in several states, and this is the lowest that a search found in this cell."]}, "run_times": {"this_property": ["Our DFT code, r²SCAN+U single point with density of states, 2 runs (20 atoms, 120 k-points, 700-point k-mesh for the density of states, spin-polarised): 70 s to 3.2 min each on 16 vCPUs.", "Of these, the runs added for the analysis of the shells (methods run: r²SCAN+U) used 19 vCPU-minutes.", "Of these, the runs added for the analysis of the band edges (methods run: r²SCAN+U) used 52 vCPU-minutes.", "A calculation may also rest on runs that weren't added for it."]}}